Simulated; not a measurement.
{"formula": "Sc3CrO6", "space_group": "R-3", "property": "the electronic and static permittivities, Born charges and optical vibrations at Γ", "method": {"name": "the dielectric response, starting from the crystal as relaxed in r²SCAN+D4", "program": "our DFT code", "run_in": "r²SCAN+D4, with HSE06's ε∞", "as_run": ["Our DFT code calculated the vibrations at Γ and the Born charges in r²SCAN+D4, from the forces and the Berry phases with atoms moved, for the relaxed crystal, in its magnetic order and averaged over that order's domains. Perturbation theory here doesn't take that functional with spin, so the electronic permittivity is HSE06's, on the same structure. In our tests HSE06's electronic permittivity was 5% below the measured one in MnO, and 7 to 25% below PBEsol+U's in four oxides."], "by_quantity": ["birefringence: HSE06, on the structure from r²SCAN+D4, of the electrons alone, at long wavelengths; in size", "electronic permittivity: HSE06, on the structure from r²SCAN+D4", "refractive index: HSE06, on the structure from r²SCAN+D4, of the electrons alone, at long wavelengths"], "in_general": "Perturbation theory gives the electronic permittivity and, except in most magnets, the Born charges. Where it can't take the ground state's functional, another stands in. Harmonic vibrations give the ions' part. Against measurements, r²SCAN's electronic permittivity was typically 5% off (HSE06's 2%), at worst 31% high or 66% low, and the top frequency 3%. Across 120 crystals, r²SCAN's static permittivity was typically 4% off below 20, and 21% above. Our DFT code gives the electrons' response and force constants. A repeat uses VASP. Our own scripts take slopes where runs give only forces or Berry phases, impose symmetry and sum rules, find the modes, and apply Gonze and Lee's formulas."}, "notes": ["Our DFT code calculated the vibrations at Γ and the Born charges in r²SCAN+D4, from the forces and the Berry phases with atoms moved, for the relaxed crystal, in its magnetic order and averaged over that order's domains. Perturbation theory here doesn't take that functional with spin, so the electronic permittivity is HSE06's, on the same structure. In our tests HSE06's electronic permittivity was 5% below the measured one in MnO, and 7 to 25% below PBEsol+U's in four oxides."], "values": {"electronic_permittivity": "4.12 (in HSE06, on the structure from r²SCAN+D4)", "static_permittivity": 12.9, "refractive_index": "2.03 (in HSE06, on the structure from r²SCAN+D4)", "birefringence": "0.017 (in HSE06, on the structure from r²SCAN+D4)", "lowest_optical_vibration_at_Γ_in_cm⁻¹": "166 (in r²SCAN+D4)", "highest_vibration_at_Γ_without_the_longitudinal_shift_in_cm⁻¹": "703 (in r²SCAN+D4)", "highest_vibration_at_Γ_with_the_longitudinal_shift_in_cm⁻¹": 762}, "structure": {"cell": {"a": 8.75, "c": 10.183}, "sites": [["Sc", "18f", 0.0428, 0.2674, 0.2047], ["Cr", "3a", 0, 0, 0], ["Cr", "3b", 0, 0, 0.5], ["O", "18f", 0.0245, 0.2083, 0.4007], ["O", "18f", 0.0274, 0.1868, 0.8788]], "relaxed_in": "r²SCAN+D4", "starting_structure": "a calculated one from the Alexandria database"}, "notes_on_the_results": {"notes": ["Electronic permittivity ε∞, with the ions held: 4.14 in the plane of a and b and 4.07 along c, with a mean of 4.12. Well below the gap and above the vibrations, the mean gives a refractive index of 2.030, and the birefringence is 0.017, with the lower index for a field along c.", "Born charges in e, as means over directions: Sc +3.77, Cr1 +3.03 (principal values +2.68, +2.68 and +3.74), Cr2 +3.15 (principal values +2.35, +3.55 and +3.55), O1 −2.40 (principal values −3.09, −2.11 and −1.99), O2 −2.41 (principal values −3.06, −2.48 and −1.69).", "Static permittivity, with the ions free and the cell held: 13.3 in the plane of a and b and 12.2 along c, with a mean of 12.9. Of the 8.80 that the ions add to the mean, 1.67 comes from the vibration at 318 cm⁻¹ (kinetic energy 42% O, 32% Sc and 26% Cr), 1.39 from that at 406 cm⁻¹ (63% O, 20% Cr and 16% Sc) and 1.08 from that at 437 cm⁻¹ (60% O, 24% Cr and 16% Sc). The lowest vibration that adds 0.1 or more is at 247 cm⁻¹ (66% Sc, 17% O and 17% Cr), and adds 0.11. The polar vibrations' mean frequency, weighted by what each adds and taken over inverse squares, is 387 cm⁻¹.", "Optical vibrations at Γ, without the longitudinal shift, run from 166 to 703 cm⁻¹, and number 57. The lowest one's kinetic energy is 58% Sc, 29% O and 13% Cr, and the highest one's 98% O. With the field that a long polar wave brings, the highest frequency in any direction is 762 cm⁻¹, and that vibration's kinetic energy is 72% O and 21% Sc.", "For comparison, the crystal was relaxed again and calculated wholly in PBEsol, with a U of 2.8 eV on Cr, without dispersion forces. Its volume there is 0.3% smaller. That gives a mean electronic permittivity of 4.90 and a static one of 13.9, with the lowest vibration at 163 cm⁻¹."]}, "run_times": {"this_calculation": ["Our DFT code, r²SCAN+D4 finite-difference Γ-point phonons with their ground state (40 atoms, 3×3×3 k-mesh, spin-polarised): 51 min on 16 vCPUs (AMD EPYC).", "Our DFT code, r²SCAN+D4 single point with Berry-phase polarisation, 41 runs (40 atoms, 3×3×3 k-mesh, spin-polarised): 53 s to 8.3 min each on 16 vCPUs, summing to 1.8 h.", "Our DFT code, HSE06 single point (40 atoms, 9 k-points, spin-polarised): 69 s on 16 vCPUs (AMD EPYC).", "Our DFT code, HSE06 DFPT permittivity and Born charges with their ground state (40 atoms, 9 k-points, spin-polarised): 11 min on 32 vCPUs (Intel Xeon).", "Our DFT code, PBEsol+U single point (40 atoms, 3×3×3 k-mesh, spin-polarised): 32 s on 4 vCPUs (Intel Xeon).", "Our DFT code, PBEsol+U single point (40 atoms, 98 k-points, spin-polarised): 23 s on 16 vCPUs (AMD EPYC).", "Our DFT code, PBEsol+U relaxation (40 atoms, 3×3×3 k-mesh, spin-polarised, 4 steps): 13 s on 16 vCPUs (AMD EPYC).", "Our DFT code, PBEsol+U single point with band energies, 2 runs (40 atoms, 98 k-points, spin-polarised): 46 s (bands at 42 k-points) and 66 s (bands at 44 k-points) on 16 vCPUs (AMD EPYC).", "Our DFT code, PBEsol+U DFPT Γ-point phonons, permittivity and Born charges with their ground state (40 atoms, 3×3×3 k-mesh, spin-polarised): 83 min on 16 vCPUs (Intel Xeon).", "Together these used 71 vCPU-hours."]}}